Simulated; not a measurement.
{"step": "MoO2I* → MoOI* + O*", "face": "hexagonal MoSi₂(10-11)", "about": "Part of a network of reactions for the thermal atomic layer deposition of MoSi2 on itself. The slab was cut from the crystal at rev-vdW-DF2's lattice (a = 4.612, c = 6.600 Å), and is 6.8 Å thick, with its lowest 45% of atoms held and Si outermost. In rev-vdW-DF2 it had the lowest surface energy, by only 0.7%, of 24 endings of 6 low-index faces that aren't polar, each in its smallest cell, at chemical potentials midway between those of the film's equilibria with its two neighbouring solids. In rev-vdW-DF2's tests of this slab with Cl, CO and an adatom, a finer k-mesh than the energies' moved an energy of adsorption by up to 0.02 eV (1.5%), a wider cell (where the site was the same) by 0.02 eV (1.3%), and more held layers by 0.03 eV (2.0%), where the percentages are of those energies' mean size. The solid MoSi2 of a cycle's reactions is the usual form, against which this one's static energy is +0.028 eV an atom in rev-vdW-DF2. The film is taken to be this form of the crystal, though it may grow in another, or be amorphous.", "method": "Plane-wave PAW DFT in our DFT code. rev-vdW-DF2 made the structures and vibrations, from starts that learned potentials proposed, and r²SCAN+rVV10, optB88-vdW and RPBE are single points on those structures. optB88-vdW is close kin to rev-vdW-DF2, so their agreement shows little, and RPBE has no dispersion, so it binds large fragments too weakly. A star marks what is adsorbed. Each fragment is alone in its cell on a clean face, where a film that grows is crowded and rough. Energies are electronic, with no zero-point energy unless they say so. The slab is Mo18Si42, with its lowest 27 atoms held, in a cell of 1.07 nm² by 22.5 Å, with a dipole correction. Its k-mesh is 2×2 shifted for structures and 3×3 for energies, which are extrapolated from a Gaussian smearing of 0.2 eV. Each energy had a search for lower electronic states. rev-vdW-DF2's also tested for a magnet, and the other methods have spin only where it found one. Wavenumbers are with the slab held still, so by the reduced mass the stretch of a bond to one of its atoms is too low, by up to about half where that atom is much the lighter. Reactants and products are each at their lowest found, and apart, from runs that aren't among those timed here. Atoms count as bonded within 1.22 times the sum of their covalent radii plus 0.1 Å, and hollows of different stacking aren't told apart.", "search": "The learned potential PET-MAD began 18 scans and 40 guesses with the bonds half made, and refined the lowest, which it also tried at 24 other places. Another learned potential climbed from 32 copies of the lowest tops. A second search began from a low pose of MoO2I* that DFT had relaxed, and DFT also tried pulling that apart. DFT tried 3 of the lowest paths, and a lower one may exist. Moves between sites and conformers are taken to be faster than the step. One calculator jumped between all these structures, which is the likely cause of any warning on its trajectory's energy.", "known_errors": ["Against 15 barriers of small molecules on Ru, Rh, Ir and NiAl, derived from measurements (three are those of functionals that match molecular beams, one of them RPBE), the mean absolute error was 0.41 eV (46% of the mean size) in rev-vdW-DF2, 0.50 (55%) in r²SCAN+rVV10, 0.35 (39%) in optB88-vdW and 0.16 (18%) in RPBE. On average rev-vdW-DF2 put the 7 from the gas 0.56 eV (77%) too low, the 5 splittings on the surface 0.29 eV (31%) too low and the 3 recombinations 0.28 eV (22%) too high. In rev-vdW-DF2, 29 differences between them of over 0.2 eV (0.87 on average) were 58% off, and 86% had the right sign. So rev-vdW-DF2 missed our pass mark (0.2 eV and 25%, with differences under 50% off and 85% right in sign). RPBE met it. Trends between faces are barely tested. No measured case had a halogen, a precursor or a large ligand, or was on Mo or a silicide.", "In all 26 whole reactions that were checked against tabulated enthalpies (of metal halides, carbonyls and RuO₄), all four methods put the way from the gaseous precursor to the film too far uphill, by a mean 1.6 to 1.9 eV a molecule (47% to 57% of the mean size). Their spread doesn't show this error, and how it's shared among the steps is unknown.", "A random 162 steps were searched again on PET-MAD alone, about three times as hard and from another seed. In rev-vdW-DF2 its top was over 0.1 eV lower (about 14% of a typical barrier) in 24, and that much higher in 11. Only 10 of the lower ones were converged saddles that lead to the products, and those were at most 0.5 eV lower.", "As a test of the program alone, VASP made r²SCAN+rVV10 single points on the same structures for 1099 steps of smaller fragments without spin. Its barriers differed from our DFT code's by a mean 0.004 eV (0.6% of their mean size), and by at most 0.03."], "outcome": "On the lowest proposed path DFT found no saddle, and its start relaxed straight to the products. The top is no stationary point: DFT relaxed it with its reacting coordinates held where PET-MAD's path was highest, and with springs on any other bond within the adsorbate that was about to part.", "top_above_the_reactants_eV": {"r²SCAN+rVV10": 0.95, "optB88-vdW": 0.83, "RPBE": 0.97}, "reaction_energy_eV": {"rev-vdW-DF2": -0.1, "r²SCAN+rVV10": -0.05, "optB88-vdW": -0.11, "RPBE": -0.03, "range": "0.08 eV, of values near zero (0.06 eV without RPBE)", "signs": "too near zero to tell"}, "rates": {"about": "By transition-state theory, at kT/h over the highest in free energy of the top and the two sides, with no tunnelling, diffusion or count of equivalent paths. Where two fragments meet, a constant is per site, and is to be multiplied by both coverages. The adsorbate's atoms vibrate harmonically on a rigid slab, with imaginary modes and those under 50 cm⁻¹ raised to that, which understates the entropy of what is loosely bound.", "°C": [200, 300, 400], "forward": {"rev-vdW-DF2_zero_point_change_to_the_top_eV": -0.02, "rev-vdW-DF2_prefactor_over_the_top_at_300_°C_per_s": "3.1e+12", "log10_rate_constant_per_s": {"rev-vdW-DF2": [3.2, 4.9, 6.0], "r²SCAN+rVV10": [2.6, 4.3, 5.6], "optB88-vdW": [3.8, 5.4, 6.4], "RPBE": [2.4, 4.2, 5.4], "range": [1.4, 1.2, 1.0], "range_without_RPBE": [1.2, 1.1, 0.8]}}, "backward": {"rev-vdW-DF2_zero_point_change_to_the_top_eV": -0.02, "rev-vdW-DF2_prefactor_over_the_top_at_300_°C_per_s": "4.3e+12", "log10_rate_constant_per_s": {"rev-vdW-DF2": [2.3, 4.2, 5.4], "r²SCAN+rVV10": [2.1, 4.0, 5.3], "optB88-vdW": [2.8, 4.5, 5.7], "RPBE": [2.2, 4.1, 5.4], "range": [0.7, 0.5, 0.4], "range_without_RPBE": [0.7, 0.5, 0.4]}}}, "in_rev-vdW-DF2": {"apart": {"MoO2I*": "Mo to 2 Mo and 3 Si; O to 1 Si; O to 1 Mo and 1 Si", "MoOI*": "Mo to 2 Mo and 3 Si; I to 1 Si; O to 1 Mo and 1 Si", "O*": "O to 2 Si"}, "along_the_path": {"top": {"eV_against_the_top_on_the_structures_mesh": 0.0, "parting_Mo1–O3_Å": 2.74, "bonded": "Mo to 2 Mo and 3 Si; O to 2 Si; O to 1 Mo and 1 Si"}, "after": {"eV_against_the_top_on_the_structures_mesh": -0.48, "parting_Mo1–O3_Å": 3.39, "bonded": "Mo to 2 Mo and 3 Si; O to 2 Si; O to 1 Mo and 1 Si"}}, "at_the_top": {"bonds_to_the_slab_Å": {"Mo1–Mo(s)": [2.48, 3.14], "Mo1–Si(s)": [2.5, 2.74, 2.8], "O3–Si(s)": [1.72, 1.74], "O4–Si(s)": [1.72], "O4–Mo(s)": [2.22]}, "own_bonds_Å": {"Mo1–I2": 2.69, "Mo1–O4": 2.07}, "bader_charge_e": -2.45, "bader_charges_e": {"Mo1": 0.86, "I2": -0.34, "O3": -1.6, "O4": -1.36}, "work_function_eV": {"clean": 5.07, "with_it": 5.32}, "d_band_centre_of_the_bonded_atoms_when_clean_eV": -0.19, "largest_move_of_a_slab_atom_Å": 0.4, "wavenumbers_cm-1": "16 38 61 131 135 218 251 331 367 481 540 545", "structure_Å": "Mo1 0.00 0.00 0.60; I2 -0.49 -1.10 3.01; O3 0.68 -2.64 0.44; O4 -1.55 1.37 0.58; Mo(s) 0.65 -0.31 -1.77; Mo(s) -0.75 2.51 -1.14; Si(s) 1.68 1.95 -0.50; Si(s) -1.66 -1.54 -0.48; Si(s) 2.68 -0.43 0.21; Si(s) 1.60 -2.66 -1.01; Si(s) -0.38 -3.99 0.12; Si(s) -3.16 1.02 0.10"}}, "notes": ["Another path has a saddle in rev-vdW-DF2, at +0.16 eV from this top."], "run_times": ["a search for a fragment's poses with the learned potential PET-MAD (64 atoms): 285 s on 16 vCPUs (Intel Xeon).", "a search for a step's saddles with the learned potential PET-MAD, 2 runs (64 atoms): 802 to 1,282 s each on 16 vCPUs (AMD EPYC, Intel Xeon).", "rev-vdW-DF2 search for a saddle and its ends in our DFT code, with the learned potential PET-MAD choosing the steps, 4 runs (64 atoms): 451 to 2,348 s each on 16 vCPUs (AMD EPYC, Intel Xeon).", "rev-vdW-DF2 relaxation of a slab in our DFT code (60 atoms): 35 s on 16 vCPUs (Intel Xeon).", "rev-vdW-DF2 single point on a slab in our DFT code, with a search for lower electronic states, 3 runs (60 to 64 atoms): 17 to 455 s each on 16 vCPUs (AMD EPYC, Intel Xeon).", "r²SCAN+rVV10 single point on a slab in our DFT code, with a search for lower electronic states, 2 runs (60 to 64 atoms): 61 to 142 s each on 16 vCPUs (AMD EPYC, Intel Xeon).", "optB88-vdW single point on a slab in our DFT code, with a search for lower electronic states, 2 runs (60 to 64 atoms): 23 to 101 s each on 16 vCPUs (AMD EPYC, Intel Xeon).", "RPBE single point on a slab in our DFT code, with a search for lower electronic states, 2 runs (60 to 64 atoms): 21 to 34 s each on 16 vCPUs (Intel Xeon).", "searches for saddles and their ends with a learned potential, and not DFT (64 atoms): 30 s on one shared H100.", "rev-vdW-DF2 force constants of an adsorbate by finite differences in our DFT code (64 atoms): 570 s on 16 vCPUs (Intel Xeon)."]}